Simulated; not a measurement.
{"formula": "Rb4TlLa3O8", "space_group": "R-3m", "property": "electric field gradients and quadrupole couplings", "method": {"name": "r²SCAN", "program": "dft", "known_error": "In our tests on 74 crystals, 83 quadrupole couplings of various elements lay typically 10% from the measured ones, and within 25% four times in five, though small ones can be far off."}, "notes": ["The gradients are for atoms at rest. Vzz is the tensor's principal value of largest size. A coupling is the size of eQVzz/h, for the isotope's tabulated quadrupole moment Q (Stone, IAEA, INDC(NDS)-0833, 2021). A site's number counts its element's sites in the structure's order.", "Spin–orbit coupling is left out, which can move the gradients at and beside Tl. In our tests it moved some heavy elements' by next to nothing, and Bi's in Bi₂Se₃ by over half.", "We haven't compared a gradient at Tl with measurement, so the known error doesn't cover it.", "The remaining notes are on the crystal's structure and ground state.", "The gap in r²SCAN is typically 20 to 30% too narrow, by our tests."], "structure": {"cell": {"a": 7.343, "c": 19.624}, "sites": [["Rb", "3a", 0, 0, 0], ["Rb", "9e", 0.5, 0, 0], ["Tl", "3b", 0, 0, 0.5], ["La", "9d", 0.5, 0, 0.5], ["O", "6c", 0, 0, 0.2268], ["O", "18h", 0.164, 0.836, 0.5626]], "relaxed_in": "r²SCAN", "starting_structure": "a calculated one from the Alexandria database"}, "values": {"sites": {"Rb1": {"Vzz_1e21_V_per_m2": -6.4, "asymmetry": 0.0, "isotope": "87Rb", "quadrupole_coupling_size_MHz": 20.7, "highest_NQR_line_MHz": 10.3}, "Rb2": {"Vzz_1e21_V_per_m2": -10.1, "asymmetry": 0.06, "isotope": "87Rb", "quadrupole_coupling_size_MHz": 32.5, "highest_NQR_line_MHz": 16.2}, "Tl": {"Vzz_1e21_V_per_m2": 8.64, "asymmetry": 0.0}, "La": {"Vzz_1e21_V_per_m2": 19.0, "asymmetry": 0.02, "Vzz_axis": "at 69° to its shortest bond (to O)", "isotope": "139La", "quadrupole_coupling_size_MHz": 94.6, "highest_NQR_line_MHz": 20.3}, "O1": {"Vzz_1e21_V_per_m2": 1.51, "asymmetry": 0.0, "isotope": "17O", "quadrupole_coupling_size_MHz": 0.932, "highest_NQR_line_MHz": 0.28}, "O2": {"Vzz_1e21_V_per_m2": 7.33, "asymmetry": 0.11, "isotope": "17O", "quadrupole_coupling_size_MHz": 4.54, "highest_NQR_line_MHz": 1.36}}}, "ground_state": {"method": "r²SCAN", "program": "dft", "energy_above_hull_meV_per_atom": 37, "magnetic_order": "none"}, "notes_on_the_results": {"notes": ["Among the atoms of La, Vzz lies along 3 different directions."]}, "run_times": {"this_property": ["r²SCAN single point with electric field gradients (16 atoms, 5×5×5 k-mesh): 19 s on 4 vCPUs (Intel Xeon)."]}}